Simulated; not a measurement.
{"formula": "LiTaO3", "space_group": "Pnma", "property": "band gap", "method": {"name": "HSE06, without phonons or spin–orbit coupling, but for the values that name the coupling", "program": "dft", "known_error": "In our tests on 35 oxides of early transition metals to which it gave over 4 eV, HSE06's gap was always wider than the measured one, mostly an edge of absorption, by 1.0 eV on average."}, "notes": ["The change that spin–orbit coupling makes to the gap is from HSE06 made self-consistent with it."], "values": {"band_gap_eV": 4.27, "gap_type": "direct", "valence_top_at": "Γ", "conduction_bottom_at": "Γ", "least_direct_gap_eV": 4.27, "band_gap_with_spin_orbit_eV": 4.27, "least_direct_gap_with_spin_orbit_eV": 4.27}, "measured": ["Measured on LiTaO3 (R3c): band gap 4.7 eV.", "Measured on LiTaO3 (R3c): band gap 4.8 eV (powder, UV-vis diffuse reflectance).", "Measured on LiTaO3 (R3c): smallest direct gap 4.9 eV (298 K)."], "structure": {"cell": {"a": 5.076, "b": 8.498, "c": 4.701}, "sites": [["Li", "4a", 0, 0, 0], ["Ta", "4c", 0.0565, 0.25, 0.4431], ["O", "4c", 0.3918, 0.25, 0.6924], ["O", "8d", 0.2022, 0.6023, 0.7068]], "relaxed_in": "r²SCAN", "starting_structure": "a calculated one from the Materials Project"}, "ground_state": {"method": "r²SCAN", "program": "dft", "energy_above_hull_meV_per_atom": 111, "band_gap_eV": 3.18, "band_gap_with_spin_orbit_eV": 3.18, "magnetic_order": "none"}, "notes_on_the_results": {"notes": ["The remaining notes are on the crystal's structure and ground state.", "The crystal lies 111 meV per atom above another structure of this formula, a measured one (COD 2101846) in space group R3c."]}, "run_times": {"this_property": ["HSE06 single point, 2 runs (20 atoms): 15 s (18 k-points) and 22 s (32 k-points) on 16 vCPUs (Intel Xeon).", "HSE06+SOC single point (20 atoms, 18 k-points): 2.0 min on 16 vCPUs (AMD EPYC).", "Together these used 43 vCPU-minutes."]}}